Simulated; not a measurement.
{"formula": "SrZn2", "space_group": "Imma", "property": "barrier to an atom's migration", "of": {"atom": "Zn", "mechanism": "vacancy", "path": "the easiest that leads in all three directions"}, "method": {"name": "r²SCAN in a supercell, on paths from nudged elastic bands in the learned potential PET-MAD", "program": "The DFT code, with UPET 0.3.1 and ASE 3.30 for the paths", "known_error": "For vacancies in eight pure metals in our tests, plain r²SCAN missed measured barriers by 0.12 eV on average."}, "notes": ["The barrier is the least energy, above the lowest form of one isolated vacancy, at which the hops that were found join into one network in three directions. The energy to make the vacancy, its binding to other defects, and zero-point motion are left out.", "The supercell has 48 atoms and repeats every 10.9 Å, with the crystal's lattice held. The vacancy is neutral, since the crystal is a metal.", "The potential's own figures, the neighbours at the saddle and the size corrections come from structures that the learned potential PET-MAD relaxed and DFT didn't. The potential was trained on r²SCAN.", "Each energy has its own size correction, for the strain between the defect and its periodic copies, which the potential finds in a cell of 288 atoms.", "The search follows a limited number of forms and hops, and can miss a lower path.", "Fixed settings of the search for hops, unless a run says otherwise: BFGS relaxes the defect's forms to 0.015 eV/Å or for 150 steps, whichever comes first. Each hop is first relaxed halfway along, in up to 5 of the roomiest ways past the atoms in between. Only hops that may bear on a barrier, and a few more, get a band, by one of those ways. Another way gets one only if its middle lies below that band's top, so a lower way can be missed. A band starts with 5 to 9 images between its ends, and has springs of 1 eV/Å² and the improved tangent. FIRE moves it to 0.3 eV/Å or for 25 steps, and then, with its top image climbing and looser limits for the others, to 0.04 eV/Å or for 80 steps. A band that passes a resting place is split there. A top image that hasn't settled is then moved on its own, by BFGS. A hop is given up if its ends relax to other places, if over 0.12 eV/Å is left on its top image, or if an atom jumps over 2.2 Å between images. In a larger cell BFGS relaxes each form and saddle to 0.01 eV/Å or for 110 steps, with a saddle kept from moving along its unstable mode, or along its band if none is found. It counts as lost there if its fastest atom's distance to one of its 4 nearest neighbours changes by over 0.3 Å. Any band still running 120 minutes into the search is stopped, and so is any relaxation at 180 minutes.", "Fixed settings of the denser bands in PET-MAD: up to 12 hops that still have no saddle, and may decide the easiest path or the barrier that was asked for, get such bands from two starts, and keep the lower. Those have 7 to 35 images between their ends, whatever number the run has set, and springs of 5 eV/Å². FIRE moves them whole for up to 250 steps, and only then do their top images climb, by BFGS. They are given up 220 minutes into the search, and in this potential the search's other two limits on time are 180 minutes longer than usual.", "Fixed settings of DFT's correction of a hop: it takes up to 10 quasi-Newton steps, which start from the potential's force constants and move no atom over 0.2 Å. They end once the next is predicted to change the energy by under 0.02 eV, or 0.06 after the last that is allowed, and that change is added. A saddle whose first forces reach 0.15 eV/Å (rms) is also tested by a step off it, if any step is left."], "caution": "Some of these results are doubtful; see the notes after them.", "structure": {"cell": {"a": 4.753, "b": 7.712, "c": 7.637}, "sites": [["Sr", "4e", 0, 0.25, 0.0548], ["Zn", "8h", 0, 0.0703, 0.6624]], "relaxed_in": "r²SCAN", "starting_structure": "a measured one from the Crystallography Open Database"}, "values": {"barrier_in_all_three_directions_eV": 0.8, "hops_calculated_in_DFT": [{"between": "two Zn sites", "length_Å": 2.77, "direction": "along b", "saddle_above_the_lowest_form_eV": 0.53}, {"between": "two Zn sites", "length_Å": 2.73, "direction": "in the ac plane", "saddle_above_the_lowest_form_eV": 0.72}, {"between": "two Zn sites", "length_Å": 2.71, "direction": "in the bc plane", "saddle_above_the_lowest_form_eV": 0.8}], "neighbours_of_the_moving_atom": {"at_the_limiting_saddle": "4 Sr at 3.16 Å and 6 Zn at 3.63 Å", "nearest_other_atom_there": "Sr at 3.76 Å", "nearest_Sr_there_had_they_not_moved": "3.09 Å", "nearest_Sr_when_it_is_on_its_lattice_site": "6 at 3.21 to 3.52 Å"}, "size_correction_in_the_barrier_eV": 0.0, "by_the_learned_potential_alone": {"barrier_in_all_three_directions_eV": 0.71, "energies_along_the_limiting_hop_without_size_correction_eV": [0.0, 0.21, 0.55, 0.71, 0.54, 0.19, 0.0], "limiting_hop_bows_by_Å": 0.0}}, "ground_state": {"method": "r²SCAN", "program": "dft", "energy_above_hull_meV_per_atom": 0, "magnetic_order": "none"}, "notes_on_the_results": {"notes": ["For the lowest vacancy, the limiting saddle and 1 of the other saddles, DFT's energy is that of a structure which the potential relaxed and DFT didn't, since DFT's forces on it were already small. Only hops between Zn's own sites were tried, though in an alloy a path through another element's may be lower.", "On the potential's vacancy and saddle, r²SCAN found forces of 0.04 eV/Å (rms), for which the change from relaxing, under 0.02 eV, was only estimated.", "Of 4 candidate hops, the potential has a finished band for 3. Those with no finished band include one of 3.89 Å, whose roughly relaxed middle lies at 1.45 eV.", "The easiest path, which crosses the crystal along a, takes 0.72 eV, by a calculation that rests partly on structures which only the potential relaxed.", "In the supercell the potential has 0.74 eV for the saddle that limits its own easiest path, and on the same structures, with no atom moved, a second potential, PET-OMat, has 0.67 eV."]}, "run_times": {"this_property": ["The learned potential PET-MAD, relaxations and nudged elastic bands for a vacancy's hops, then single points of the smaller cell in PET-OMat (47 atoms, at least 3 paths, minima and saddles relaxed again with 287 atoms): 81 s on 16 vCPUs (AMD EPYC).", "The learned potential PET-MAD, finite-difference Hessian to precondition DFT's steps, 4 runs (47 atoms): 21 to 41 s each on 4 vCPUs, summing to 2.1 min.", "r²SCAN single point, 5 runs (47 atoms, 4×4×4 k-mesh): 42 to 78 s each on 16 vCPUs (AMD EPYC), summing to 4.8 min.", "Together these used 1.8 vCPU-hours."]}}